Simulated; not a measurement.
{"formula": "CsFeScTe3", "space_group": "P2_1/m", "property": "altermagnetism and spin splitting", "method": {"name": "r²SCAN+rVV10", "program": "dft", "known_error": "Its classing of a given order agreed with a second analysis for all 137 antiferromagnets in our tests, so it is as sure as the calculated order and structure."}, "notes": ["These values belong to the calculated collinear order, which may well not be the real one, and another order would have others.", "The values leave out spin–orbit coupling.", "The remaining notes are on the crystal's structure and ground state.", "r²SCAN's large moments can open a gap in a chalcogenide or pnictide of Fe, Co or Ni that is really a metal, as FeSe is, though a real gap may also be over twice as wide.", "r²SCAN+rVV10 can choose the wrong magnetic order, or give one to a crystal that really has none.", "r²SCAN puts the magnetic metals Cr, Fe and Co too low in energy beside many of their compounds, so this crystal's energy above the hull may be too high."], "caution": "The crystal's structure or ground state is in some doubt; see the notes after the results.", "values": {"is_altermagnet": false, "largest_spin_moment_within_a_sphere_μB": 3.35}, "structure": {"cell": {"a": 10.201, "b": 4.189, "c": 10.547, "beta": 113.76}, "sites": [["Cs", "2e", 0.2124, 0.25, 0.2385], ["Fe", "2e", 0.0658, 0.25, 0.5817], ["Sc", "2e", 0.6643, 0.25, 0.1404], ["Te", "2e", 0.1276, 0.25, 0.8494], ["Te", "2e", 0.5267, 0.25, 0.8432], ["Te", "2e", 0.7839, 0.25, 0.4536]], "relaxed_in": "r²SCAN+rVV10", "starting_structure": "a calculated one from the Open Quantum Materials Database"}, "ground_state": {"method": "r²SCAN+rVV10", "program": "dft", "energy_above_hull_meV_per_atom": 24, "magnetic_order": "antiferromagnetic", "kind_of_order_is_decided_in_this_method": false}, "notes_on_the_results": {"notes": ["In the calculated order, spins are parallel out to 8.38 Å, and opposed in all of the Fe–Fe pairs at 9.67 Å and in all at 9.89 Å. The real crystal's pattern can be another.", "It isn't an altermagnet, since a translation takes one spin's atoms to the other's, which makes the two spins' bands the same at every k-point. None of the orders that were searched is one.", "The remaining notes are on the crystal's structure and ground state.", "The ground state's band edges weren't searched for again with spin–orbit coupling, so its gap with that may be too wide."]}}